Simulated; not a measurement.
{"formula": "PdHfF6", "space_group": "Fm-3m", "property": "Raman spectrum", "method": {"name": "harmonic modes at Γ, from force constants by displacements in r²SCAN, and Raman tensors by perturbation theory in PBEsol, with Placzek's formula for a powder's areas at 532 nm and 300 K, off resonance", "program": "The DFT code, with our own scripts for the modes, their symmetries and their areas", "known_error": "In our tests on 11 magnets with a gap, ten of them with a U, half of 62 measured Raman lines were met within 1.2%, and nine in ten within 3.8%; none of those crystals had an imaginary mode at Γ."}, "notes": ["Strongest means of largest area. Widths aren't calculated, and a narrow line may stand taller.", "At third order the DFT code takes a magnet only in a GGA without a U, whose gap is usually far too narrow, and the response may then be several times too large. So the lines' areas, the permittivity and any longitudinal frequency are unsettled, and nothing that rests on them counts as a value.", "Only a few kinds of bond are examined in naming a mode's motion, so it may also stretch others.", "The magnetic order has less symmetry than the atoms, and the modes are averaged over its domains, so any splitting that it causes is left out.", "Scattering by magnons is left out.", "The values leave out spin–orbit coupling.", "The remaining notes are on the crystal's structure and ground state.", "With spin–orbit coupling a gap in r²SCAN is usually too narrow, so it needn't be nearer the real one than the gap without.", "r²SCAN can choose the wrong magnetic order, or give one to a crystal that really has none."], "caution": "Some of these results are doubtful; see the notes after them.", "values": {"lines_allowed_by_symmetry": 3, "strongest_line_cm-1": null, "strongest_line_percent_of_area": null, "strongest_line_efficiency_1e-9_per_cm_per_sr": null, "total_efficiency_1e-9_per_cm_per_sr": null, "lines": [{"frequency_cm-1": 223, "symmetry": "T2g", "area_percent_of_strongest": null, "kinetic_energy_and_motion": "F 100%"}, {"frequency_cm-1": 524, "symmetry": "Eg", "area_percent_of_strongest": null, "kinetic_energy_and_motion": "F 100%; stretches Hf–F"}, {"frequency_cm-1": 665, "symmetry": "A1g", "area_percent_of_strongest": null, "kinetic_energy_and_motion": "F 100%; stretches Hf–F"}], "optical_modes_by_where_symmetry_allows_them": {"Raman": "A1g + Eg + T2g", "infrared": "3T1u", "neither Raman nor infrared": "T1g + T2u"}, "mean_electronic_permittivity_in_PBEsol": null}, "structure": {"cell": {"a": 8.324}, "sites": [["Pd", "4a", 0, 0, 0], ["Hf", "4b", 0.5, 0.5, 0.5], ["F", "24e", 0.26, 0, 0]], "relaxed_in": "r²SCAN", "starting_structure": "a calculated one from the Open Quantum Materials Database"}, "ground_state": {"method": "r²SCAN", "program": "dft", "energy_above_hull_meV_per_atom": 44, "magnetic_order": "antiferromagnetic"}, "notes_on_the_results": {"notes": ["By the unsettled areas, the line of largest area, at 524 cm⁻¹ and of symmetry Eg, has an efficiency of 3.84 × 10⁻⁹ per cm and steradian, and 54% of the area of all the lines. Together, they have 7.08 × 10⁻⁹ per cm and steradian.", "With a least direct gap of only 1.49 eV in PBEsol, the Raman strengths are rough, and in our test a gap of 1.2 eV gave ZnO the wrong strongest line. They grow fast as a gap narrows, so any error in the gap shows in them, and a laser of 2.33 eV that is near the real gap, or above it, gives other strengths, by resonance.", "An imaginary frequency means that in r²SCAN the crystal would distort along that vibration. Moving the atoms along the vibration at 34i cm⁻¹ would lower the space group to I4/m, R-3 or C2/m, or further, depending on how its components are combined.", "An imaginary mode, T1g at 34i cm⁻¹, isn't Raman-active, and so isn't among the lines.", "Its harmonic spectrum, by frozen waves, has a mode of 34i cm⁻¹ at Γ, so the crystal may distort at 0 K, and all of this is for the undistorted structure.", "The remaining notes are on the crystal's structure and ground state.", "Another structure of this formula, one built by analogy in space group R-3, lies 8 meV per atom below the crystal.", "Without a U, the gap in r²SCAN of a compound with moments on an open d shell can be several times too narrow."]}, "run_times": {"this_property": ["r²SCAN finite-difference Γ-point phonons with their ground state (16 atoms, 64 k-points, spin-polarised): 1.8 min on 16 vCPUs (AMD EPYC).", "PBEsol single point, 3 runs (16 atoms, spin-polarised): from 6 s (32 k-points) to 32 s (196 k-points) on 4 vCPUs, summing to 56 s.", "PBEsol DFPT Raman tensors and χ⁽²⁾ with their ground state (16 atoms, 4×4×4 k-mesh, 144-point k-mesh for the field's response in a reduced basis, spin-polarised): 49 min on 16 vCPUs (Intel Xeon).", "PBEsol single point with band energies, 2 runs (16 atoms, 196 k-points, spin-polarised): 22 s (bands at 41 k-points) and 23 s (bands at 73 k-points) on 16 vCPUs (Intel Xeon).", "Together these used 14 vCPU-hours."]}}